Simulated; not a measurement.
{"formula": "Y4GaCBi", "space_group": "Cmcm", "property": "optical response and colour of a metal", "method": {"name": "r²SCAN", "program": "dft", "known_error": "In our tests on 21 metals, its reflectance near 633 nm missed the measured one by 4 percentage points in the median, but by 19 to 28 in copper, TiN and AuAl₂, and in an earlier test by 38 in VN."}, "notes": ["The spectrum is that of independent particles, without local fields or spin–orbit coupling. The free electrons' damping isn't calculated, but taken as 0.1 eV. The transitions between bands are smeared by 0.1 eV, and their lifetimes, which would smooth peaks and dips, are left out.", "A reflectance is a flat surface's at normal incidence, and the colour is that of its mirror reflection in daylight. They and ε are means over polarisations. The film is free-standing and has that mean ε, and the sunlight is AM1.5G. The sphere is far smaller than the wavelength, and a value for a range is a mean over photon energy."], "caution": "Some of these results are doubtful; see the notes after them.", "structure": {"cell": {"a": 6.749, "b": 15.71, "c": 6.756}, "sites": [["Y", "4c", 0, 0.082, 0.25], ["Y", "4c", 0, 0.406, 0.25], ["Y", "8d", 0.25, 0.25, 0], ["Ga", "4c", 0, 0.8841, 0.25], ["C", "4c", 0, 0.2502, 0.25], ["Bi", "4c", 0, 0.606, 0.25]], "relaxed_in": "r²SCAN", "starting_structure": "a calculated one from the Alexandria database"}, "values": {"unscreened_plasma_energy_of_free_electrons_eV": null, "polarisation_of_plasmon_and_onset": "none, as they are those of the mean ε", "lowest_plasmon_eV": null, "interband_onset_eV": null, "reflectance_percent": {"450 nm": 40, "550 nm": 40, "633 nm": 45, "650 nm": 45}, "permittivity_at_633_nm": {"ε1": 3.6, "ε2": 15}, "interband_ε2": {"0.5 eV": 27, "0.75 eV": 26, "1 eV": 21, "1.25 eV": 20, "1.5 eV": 20, "2 eV": 14, "3 eV": 12, "5 eV": 8.5}, "colour_CIELAB": {"L*": 70, "a*": 5, "b*": 1, "C*": 5}, "sunlight_absorbed_by_an_opaque_piece_percent": 54, "daylight_through_a_10_nm_film_percent": 36, "width_of_hyperbolic_range_eV": 0.0, "absorption_of_a_small_sphere_in_water_um2_per_um3": {"400 to 700 nm": 16, "700 to 1350 nm": 5.6}, "mean_interband_ε2_from_800_to_2500_nm": 23}, "ground_state": {"method": "r²SCAN", "program": "dft", "energy_above_hull_meV_per_atom": 27, "magnetic_order": "none"}, "notes_on_the_results": {"notes": ["In this method it is a semimetal, whose few free carriers depend on how the Fermi level is smeared. Their plasma energy comes out about 1.3 eV (1.1 along a, 1.6 along b and 1.1 along c), which is too rough to count as a value, and the plasmon gets none either.", "Up to 8 eV, the mean ε₂ of the transitions between bands has a local peak of 27 at 0.6 eV. It is already over 1 at 0.3 eV, the lowest energy that is looked at, so no onset is given.", "The absorption of a small sphere of it in water has no strong, clear peak between 0.5 and 5 eV, but rises to 57 μm² per μm³ by 5 eV. The sphere's plasmon needs ε₁ near −3.5 and a small ε₂.", "From 4.17 eV to 5.58 eV, ε₁ is negative for one polarisation and positive for another. But to count as hyperbolic it has to be larger in size than ε₂ in both, and no such range is 0.05 eV wide. Within that stretch it comes nearest at 4.80 eV, where ε is −2.4 + 8.7i along a, 3.3 + 7.6i along b and −2.5 + 8.1i along c."]}, "run_times": {"this_property": ["r²SCAN single point with independent-particle optics (14 atoms, 200 k-points, 100-point k-mesh for the optics, 216 bands, k·p interpolation between the k-points): 44 s on 16 vCPUs (AMD EPYC)."]}}